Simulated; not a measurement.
{"formula": "C8H4N2S2", "space_group": "P2_1/c", "property": "orbital make-up of the electronic states", "method": {"name": "r²SCAN+rVV10, with Löwdin's projections of the states", "program": "our DFT code", "known_error": "In our tests on 61 crystals, our DFT code and VASP agreed within 0.05 eV on a centre and 1 point on a share nine times in ten, but another choice of orbitals often changes a share by 10 to 60% of itself, and typically moves a centre by 0.1 eV, or by 0.3 for an early metal's d and 0.7 for a metal's p."}, "notes": ["Our DFT code projects the states on free atoms' orbitals, made orthogonal by Löwdin's method, and our own script averages over energy, so counts and shares are approximate.", "A shell's centre is the mean energy of the middle 80% of its filled states, over all its element's atoms, and its marks are the means around their 10% and 90% points. Its count includes its share of the bonds, so a formally empty shell has one too.", "Energies are from the valence-band top, and states are counted down to −12 eV. A shell may have gaps between its marks, so its centre is a mean and needn't be a level. Weight in a distant band can pull a mark far out, and the centre too.", "The shares of the highest filled and the lowest empty state are means over any states that are degenerate with them. Those within 0.3 eV can differ, since a flatter band nearby can outweigh that state.", "The rest of the states lies in shells that aren't named, such as most elements' outer s, or in no orbital, as between the atoms.", "The remaining notes are on the crystal's structure and ground state.", "In a crystal of molecules, the gap in r²SCAN+rVV10 was typically 35 to 45% narrower than by G₀W₀ in our tests."], "caution": "Some of these results are doubtful; see the notes after them.", "structure": {"cell": {"a": 3.816, "b": 15.897, "c": 6.937, "beta": 120.06}, "sites": [["C", "4e", 0.0167, 0.0844, 0.0567], ["C", "4e", 0.2971, 0.5527, 0.6504], ["C", "4e", 0.3188, 0.0312, 0.2095], ["C", "4e", 0.3175, 0.7023, 0.5823], ["H", "4e", 0.4062, 0.7323, 0.0991], ["H", "4e", 0.4404, 0.556, 0.1345], ["N", "4e", 0.0077, 0.6694, 0.4116], ["S", "4e", 0.384, 0.1346, 0.6989]], "relaxed_in": "r²SCAN+rVV10", "starting_structure": "a measured one from the Crystallography Open Database"}, "values": {"filled_shells": {"C 2p": {"electrons_per_atom": 2.7, "centre_eV": -5.32, "lower_mark_eV": -9.8, "upper_mark_eV": -1.1}, "H 1s": {"electrons_per_atom": 0.7, "centre_eV": -6.81, "lower_mark_eV": -10.6, "upper_mark_eV": -3.6}, "N 2p": {"electrons_per_atom": 3.6, "centre_eV": -3.89, "lower_mark_eV": -9.2, "upper_mark_eV": -1.4}, "S 3p": {"electrons_per_atom": 3.8, "centre_eV": -3.64, "lower_mark_eV": -7.7, "upper_mark_eV": -0.9}}, "shares_within_0.3_eV_of_the_valence_band_top_percent": {"C 2p": 59, "S 3p": 25, "N 2p": 15, "the rest": 1}, "shares_within_0.3_eV_of_the_conduction_band_bottom_percent": {"C 2p": 79, "N 2p": 9, "S 3p": 8, "the rest": 5}, "shares_of_the_highest_filled_state_percent": {"C 2p": 63, "S 3p": 21, "N 2p": 15, "the rest": 1}, "shares_of_the_lowest_empty_state_percent": {"C 2p": 78, "S 3p": 9, "N 2p": 8, "the rest": 5}}, "ground_state": {"method": "r²SCAN+rVV10", "program": "our DFT code", "energy_above_hull_meV_per_atom": 226, "magnetic_order": "none"}, "notes_on_the_results": {"notes": ["What a shell has below the lowest energy that is counted, as in the 2s bands of N, O and F, is left out, so its count can be short. That limit may run through a band here, so the marks and centres of H 1s may depend on it."]}, "run_times": {"this_property": ["Our DFT code, r²SCAN+rVV10 single point with density of states (32 atoms, 84 k-points, 540-point k-mesh for the density of states): 46 s on 16 vCPUs (AMD EPYC)."]}}